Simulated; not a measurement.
{"formula": "Ti2CoPd9", "space_group": "P4/mmm", "property": "relaxed structure and formation energy", "method": {"name": "r²SCAN", "program": "dft", "known_error": "On magnetic metals in our tests, it missed measured formation enthalpies by 0.08 eV per atom and volumes by 2% on average. Its competing phases and elements may have used any of our builds. Put on one zero, their energies agreed within 0.13 meV per atom in nine of ten, but about one magnetic run in fifty ended in another state."}, "notes": ["A learned potential took the relaxation's first steps, and DFT finished it. No distortion of lower symmetry was looked for, except any that an order of spins or orbitals brings, so the crystal may be unstable against one.", "The hull is built from a list of measured and predicted phases of these elements, in the same method. Most of those were relaxed by a learned potential and then loosely by DFT, which in a few left the potential's cell as it was.", "In our tests the cohesive energies of 22 transition metals missed by 0.4 eV per atom on average, and a compound carries its elements' errors in proportion.", "The states at the Fermi level are averaged over about 0.1 eV.", "A label such as Pd1 counts that element's sites, in the structure's order.", "The formation energy is relative to ω-Ti (lower in r²SCAN than its usual form), ferromagnetic fcc Co (lower in r²SCAN than its usual form) and fcc Pd (ferromagnetic in r²SCAN, unlike the real metal; the moments lower that metal by about 10 meV per Pd atom).", "Our list of phases has no other structure of this formula, so none was compared.", "r²SCAN puts the magnetic metals Cr, Fe and Co too low in energy beside many of their compounds, so one that has been made can seem unstable, most of all where that element is among its competing phases. In our tests, the formation energies of CoSb, Co₂P, Zr₂Co, HfCo₂, FeGe, FeSi and Cr₃Si lay about 0.1 to 0.2 eV per atom above measured ones, but those of Pt's alloys with Cr or Fe (CrPt₃, FePt, FePt₃ and Fe₃Pt) lay about as far below.", "r²SCAN can give a metal moments that are too large, or that the real one lacks, and can choose the wrong order."], "values": {"formation_energy_eV_per_atom": -0.451, "energy_above_hull_meV_per_atom": 27, "cohesive_energy_eV_per_atom": 4.7, "band_gap_eV": 0.0, "states_at_fermi_level_per_eV_per_atom": 0.59, "unenhanced_sommerfeld_coefficient_mJ_per_K2_per_mol_of_atoms": 1.39, "density_g_per_cm3": 10.52, "volume_Å3_per_atom": 14.63, "magnetic_order": "antiferromagnetic", "kind_of_order_is_decided_in_this_method": true, "net_moment_μB_per_formula_unit": 0.0, "dimensions_of_bonding": 3, "is_polar": false, "nearest_neighbours_Å": {"Ti–Pd": 2.68, "Pd–Pd": 2.73, "Co–Pd": 2.75}, "neighbours": {"Ti": "12 Pd (4 at 2.68, 4 at 2.75 and 4 at 2.79 Å) [cuboctahedron]", "Co": "12 Pd (4 at 2.75 and 8 at 2.76 Å) [cuboctahedron]", "Pd1": "4 Co at 2.75 Å and 8 Pd at 2.76 Å [cuboctahedron]", "Pd2": "8 Pd (4 at 2.73 and 4 at 2.75 Å) and 4 Ti at 2.79 Å [cuboctahedron]", "Pd3": "8 Pd (4 at 2.73 and 4 at 2.74 Å) and 4 Ti at 2.75 Å [cuboctahedron]", "Pd4": "2 Ti at 2.68 Å, 8 Pd (2 at 2.74, 4 at 2.75 and 2 at 2.76 Å) and 2 Co at 2.76 Å [cuboctahedron]"}, "shortest_distances_of_other_pairs_Å": {"Ti–Co": 3.8, "Ti–Ti": 3.89, "Co–Co": 3.89}, "lowest_mixture_of_other_formulas": [{"formula": "TiPd5", "space_group": "Cmmm", "share_of_atoms": 0.75, "formation_energy_eV_per_atom": -0.491, "structure_is_by_analogy": true}, {"formula": "TiPd3", "space_group": "P6_3/mmc", "share_of_atoms": 0.167, "formation_energy_eV_per_atom": -0.658, "structure_is_from": "the Materials Project"}, {"formula": "Co", "share_of_atoms": 0.083}], "energy_above_that_mixture_meV_per_atom": 27}, "structure": {"cell": {"a": 3.888, "c": 11.613}, "sites": [["Ti", "2g", 0, 0, 0.3275], ["Co", "1a", 0, 0, 0], ["Pd", "1c", 0.5, 0.5, 0], ["Pd", "2e", 0, 0.5, 0.5], ["Pd", "2h", 0.5, 0.5, 0.3345], ["Pd", "4i", 0, 0.5, 0.1685]], "relaxed_in": "r²SCAN", "before_relaxation": {"source": "a calculated one from the Alexandria database", "space_group": "P4/mmm", "cell": {"a": 3.909, "c": 11.741}, "sites": [["Ti", "2g", 0, 0, 0.3283], ["Co", "1a", 0, 0, 0], ["Pd", "1c", 0.5, 0.5, 0], ["Pd", "2e", 0, 0.5, 0.5], ["Pd", "2h", 0.5, 0.5, 0.3338], ["Pd", "4i", 0, 0.5, 0.167]]}}, "run_times": {"relaxation_and_ground_state": ["The learned potential PET-OMat, first guess at the structure, which DFT may not use (12 atoms): 9 s on 4 vCPUs (AMD EPYC).", "r²SCAN single point, 6 runs (12 atoms): from 16 s (50 k-points, spin-polarised) to 32 s (256 k-points, spin-polarised, light settings) on 4 vCPUs (Intel Xeon), summing to 2.6 min.", "r²SCAN single point, 8 runs (spin-polarised): from 13 s (24 atoms, 98 k-points, light settings) to 1.8 min (24 atoms, 320 k-points) on 16 vCPUs (Intel Xeon), summing to 4.8 min.", "r²SCAN relaxation, 2 runs (spin-polarised, 5 steps): 15 s (12 atoms, 200 k-points) and 1.7 min (24 atoms, 120 k-points) on 16 vCPUs (Intel Xeon).", "r²SCAN single point with band energies (24 atoms, 320 k-points, bands at 113 k-points, spin-polarised): 3.4 min on 16 vCPUs (Intel Xeon).", "Together these used 2.9 vCPU-hours."]}}